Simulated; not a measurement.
{"formula": "Rb3CeU2Se6", "space_group": "C2/m", "property": "band gap", "method": {"name": "HSE06, without phonons or spin–orbit coupling", "program": "dft", "known_error": "We have no test on such magnets, and in our tests on four magnetic dioxides of actinides HSE06 missed the measured gap by 0.3 eV on average."}, "notes": ["HSE06 with spin–orbit coupling isn't set up here for magnets.", "Spin–orbit coupling, which is left out, splits a partly filled f shell, and may change this gap markedly.", "Coordinates of k are in the reciprocal axes of the conventional cell.", "The remaining notes are on the crystal's structure and ground state.", "r²SCAN leaves the 4f electron of trivalent Ce at the Fermi level, which can make an insulator a metal. A partly filled 4f shell has several states in r²SCAN, and a calculation can end in one that is up to 0.1 eV per atom above the lowest.", "A partly filled 5f shell has several states in r²SCAN, and a calculation can end in one that is up to 0.1 eV per atom above the lowest, with another gap and another ranking of the magnetic orders.", "The ground state's moments on uranium are the spins alone, without the orbital moments that spin–orbit coupling brings. The real moments on uranium, and their order, may be quite different, or they may vanish.", "r²SCAN puts the filled 5f levels of uranium too high and the empty ones too low, so the real gap may be much wider than r²SCAN's.", "The ground state's two gaps alone don't show whether spin–orbit coupling has inverted the bands.", "r²SCAN+rVV10 can choose the wrong magnetic order, or give one to a crystal that really has none."], "caution": "The crystal's structure or ground state is in some doubt; see the notes after the results.", "structure": {"cell": {"a": 7.539, "b": 13.058, "c": 8.293, "beta": 107.65}, "sites": [["Rb", "2a", 0, 0, 0], ["Rb", "4g", 0, 0.3345, 0], ["Ce", "2d", 0, 0.5, 0.5], ["U", "4h", 0, 0.167, 0.5], ["Se", "4i", 0.2311, 0, 0.7024], ["Se", "8j", 0.2358, 0.3319, 0.7031]], "relaxed_in": "r²SCAN+rVV10", "starting_structure": "a calculated one from the Alexandria database"}, "values": {"band_gap_eV": 1.04, "gap_type": "direct", "valence_top_at": "zone-boundary point k = (0.5, 0.5, −0.5)", "conduction_bottom_at": "zone-boundary point k = (0.5, 0.5, −0.5)", "least_direct_gap_eV": 1.04, "band_gap_with_spin_orbit_eV": null}, "ground_state": {"method": "r²SCAN+rVV10", "program": "dft", "energy_above_hull_meV_per_atom": 0, "band_gap_eV": 0.3, "band_gap_with_spin_orbit_eV": 0.17, "magnetic_order": "ferromagnetic", "kind_of_order_is_decided_in_this_method": false}, "notes_on_the_results": {"notes": ["Both edges belong to the majority spin.", "The valence bands are as high at the zone-boundary point k = (0, 1, 0), to within 0.01 eV.", "The remaining notes are on the crystal's structure and ground state.", "The magnetic order is undecided, since an order that lay near or below parallel spins in rougher runs has no final run on this structure."]}, "run_times": {"this_property": ["HSE06 single point with band energies, 2 runs (12 atoms, 3×3×3 k-mesh, bands at 10 k-points, spin-polarised): 25 to 62 min each on 16 vCPUs (Intel Xeon).", "PBEsol+U single point, with its SCF unconverged, 2 runs (12 atoms, 8 k-points, spin-polarised): 13 to 14 min each on 4 vCPUs (Intel Xeon).", "PBEsol+U single point, 2 runs (12 atoms, 8 k-points, spin-polarised): 43 s to 16 min each on 4 vCPUs (Intel Xeon).", "PBEsol+U search for the lowest filling of the orbitals (12 atoms, 8 k-points, spin-polarised, light settings): 6.5 min on 4 vCPUs (Intel Xeon).", "Together these used 26 vCPU-hours."]}}